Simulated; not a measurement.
{"formula": "SrTi3(BO3)4", "space_group": "C2", "property": "altermagnetism and spin splitting", "method": {"name": "r²SCAN+U (U = 1.4 eV on Ti)", "program": "dft", "known_error": "Its classing of a given order agreed with a second analysis for all 137 antiferromagnets in our tests, so it is as sure as the calculated order and structure."}, "notes": ["These values belong to the calculated collinear order, which may well not be the real one, and another order would have others.", "The remaining notes are on the crystal's structure and ground state.", "r²SCAN+U can choose the wrong magnetic order, or give one to a crystal that really has none.", "A U can give moments to a compound with one d electron that really has none, as it does the metal SrVO₃, and VO₂, whose ions really pair.", "With a U, an order of the d orbitals can distort a crystal far more than it really does."], "caution": "The crystal's structure or ground state is in some doubt; see the notes after the results.", "values": {"is_altermagnet": false, "largest_spin_moment_within_a_sphere_μB": 0.67}, "structure": {"cell": {"a": 7.695, "b": 9.563, "c": 6.2, "beta": 112.9}, "sites": [["Sr", "2a", 0, 0, 0], ["Ti", "2a", 0, 0.438, 0], ["Ti", "4c", 0.226, 0.7671, 0.5553], ["B", "2b", 0, 0.0463, 0.5], ["B", "2b", 0, 0.4902, 0.5], ["B", "4c", 0.2194, 0.7152, 0.0607], ["O", "2b", 0, 0.6319, 0.5], ["O", "2b", 0, 0.9011, 0.5], ["O", "4c", 0.0602, 0.4176, 0.3464], ["O", "4c", 0.096, 0.1143, 0.3881], ["O", "4c", 0.1761, 0.7917, 0.2141], ["O", "4c", 0.1886, 0.5717, 0.0341], ["O", "4c", 0.1962, 0.2786, 0.0763]], "relaxed_in": "r²SCAN+U (U = 1.4 eV on Ti)", "starting_structure": "a calculated one from the Alexandria database"}, "ground_state": {"method": "r²SCAN+U", "program": "dft", "energy_above_hull_meV_per_atom": 14, "magnetic_order": "antiferromagnetic", "kind_of_order_is_decided_in_this_method": false}, "notes_on_the_results": {"notes": ["In the calculated order, spins are opposed in all of the Ti2–Ti2 pairs at 3.27 Å and in all at 4.53 Å. An element's sites are numbered as they come in the structure. The real crystal's pattern can be another.", "It isn't an altermagnet, since a translation takes one spin's atoms to the other's, which makes the two spins' bands the same at every k-point. None of the orders that were searched is one.", "The remaining notes are on the crystal's structure and ground state.", "The crystal's relaxation began in space group R32 with 20 atoms in the primitive cell, and didn't keep that symmetry.", "Against the structure on which the magnetic orders were first compared, the lowest one's relaxation strains the crystal by up to 1.5% and shifts atoms by up to 0.10 Å."]}}